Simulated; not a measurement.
{"formula": "BaO", "space_group": "Fm-3m", "property": "the electronic permittivity and Born charges in a chosen functional, on the same structure", "method": {"name": "the electrons' response, starting from the crystal as relaxed in r²SCAN", "program": "our DFT code", "settings": {"functional": "pbesol"}, "run_in": "PBEsol", "as_run": ["Our DFT code calculated the response to a field by perturbation theory in PBEsol, on the structure from r²SCAN."], "by_quantity": ["birefringence: PBEsol, on the structure from r²SCAN, of the electrons alone, at long wavelengths; in size", "electronic permittivity: PBEsol, on the structure from r²SCAN", "refractive index: PBEsol, on the structure from r²SCAN, of the electrons alone, at long wavelengths"], "in_general": "Perturbation theory in the chosen functional, with no U, gives the electrons' response to a uniform field, with local fields and exchange and correlation. The structure and magnetic order stay the ground state's, so a difference between functionals is the electrons' alone. Against about 20 crystals' measurements, the mean permittivity in PBEsol was typically 10% high, in r²SCAN 4% high and in HSE06 2% off, more at narrow gaps. Our DFT code, or in a repeat VASP, gives the permittivity and the Born charges, and our own scripts impose the crystal's symmetry and the charges' sum rule, and take square roots for the indices."}, "notes": ["Our DFT code calculated the response to a field by perturbation theory in PBEsol, on the structure from r²SCAN."], "structure": {"cell": {"a": 5.544}, "sites": [["Ba", "4a", 0, 0, 0], ["O", "4b", 0.5, 0.5, 0.5]], "relaxed_in": "r²SCAN", "starting_structure": "a measured one from the Crystallography Open Database"}, "values": {"electronic_permittivity_in_PBEsol": 4.26, "refractive_index_in_PBEsol": 2.064, "birefringence_in_PBEsol": 0}, "notes_on_the_results": {"notes": ["Electronic permittivity ε∞, with the ions held: 4.26. Well below the gap and above the vibrations, the mean gives a refractive index of 2.064.", "Born charges in e, as means over directions: Ba +2.75, O −2.75."]}, "run_times": {"this_calculation": ["Our DFT code, PBEsol single point (2 atoms, 7×7×7 k-mesh): 1 s on 4 vCPUs (Intel Xeon).", "Our DFT code, PBEsol DFPT permittivity and Born charges with their ground state (2 atoms, 7×7×7 k-mesh, 8×8×8 k-mesh for the field's response in a reduced basis): 5 s on 4 vCPUs (Intel Xeon).", "Together these used 24 vCPU-seconds."]}}